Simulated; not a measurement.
{"formula": "C14H12Cl2N2O2Os", "space_group": "C2/c", "property": "relaxed structure and formation energy", "method": {"name": "r²SCAN+rVV10", "program": "dft", "known_error": "On molecular and organic crystals with hydrogen in our tests, none with a Hubbard U, it put 14 formation energies 0.1 eV per atom below their measured enthalpies, and made volumes 5% too small, on average. Its competing phases and elements may have used any of our builds. Put on one zero, their energies agreed within 0.13 meV per atom in nine of ten, but about one magnetic run in fifty ended in another state."}, "notes": ["The values with spin–orbit coupling rest on a further run, with no atom moved. All the others leave it out.", "The hull is built from a list of measured and predicted phases of these elements, in the same method. Most of those were relaxed by a learned potential and then loosely by DFT, which in a few left the potential's cell as it was.", "In our tests the cohesive energies of 22 transition metals missed by 0.4 eV per atom on average, and a compound carries its elements' errors in proportion.", "The formation energy leaves out zero-point energy, which matters with so much hydrogen.", "The cohesive energy is relative to free atoms, and not to free molecules.", "An organic compound can lie far above the hull and still keep, since its bonds change only over high barriers.", "The groups are judged by their atoms' distances, and leave out bonds to metals.", "A label such as H1 counts that element's sites, in the structure's order.", "The formation energy is relative to N₂ molecules, H₂ molecules, hcp Os, graphite, O₂ molecules and Cl₂ molecules.", "Our list of phases has no other structure of this formula, so none was compared.", "In a crystal of molecules, the gap in r²SCAN+rVV10 was typically 35 to 45% narrower than by G₀W₀ in our tests.", "With spin–orbit coupling a gap in r²SCAN+rVV10 is usually too narrow, so it needn't be nearer the real one than the gap without."], "values": {"formation_energy_eV_per_atom": -0.249, "energy_above_hull_meV_per_atom": 202, "cohesive_energy_eV_per_atom": 5.17, "band_gap_eV": 2.34, "gap_is_direct": true, "least_direct_gap_eV": 2.34, "density_g_per_cm3": 2.28, "volume_Å3_per_atom": 11.05, "magnetic_order": "none", "formation_energy_with_spin_orbit_eV_per_atom": -0.247, "band_gap_with_spin_orbit_eV": 2.23, "least_direct_gap_with_spin_orbit_eV": 2.23, "covalent_groups_of_non_metals_per_formula_unit": {"C12H12N2": 1, "CO": 2}, "dimensions_of_bonding": 0, "is_polar": false, "nearest_neighbours_Å": {"H–C": 1.08, "C–O": 1.15, "N–C": 1.34, "C–C": 1.38, "Os–C": 1.86, "Os–Cl": 2.41}, "neighbours": {"N": "2 C at 1.34 and 1.35 Å (118° apart) and 1 Os at 2.14 Å", "H1, H2, H3, H4, H5 and H6": "1 C at 1.08 to 1.09 Å", "Os": "2 C at 1.86 Å (90° apart), 2 N at 2.14 Å and 2 Cl at 2.41 Å [OsC₂N₂Cl₂ octahedron, angles 77 to 97°]", "C1 and C7": "1 H at 1.08 Å and 2 C at 1.38 to 1.39 Å (C–C–C 120°)", "C2": "3 H at 1.09 Å and 1 C at 1.49 Å", "C3": "3 C (2 at 1.39 and 1 at 1.49 Å)", "C4": "1 H at 1.08 Å, 1 N at 1.34 Å and 1 C at 1.38 Å (N–C–C 123°)", "C5": "1 N at 1.35 Å and 2 C at 1.39 and 1.46 Å", "C6": "1 O at 1.15 Å and 1 Os at 1.86 Å (O–C–Os 179°)", "O": "1 C at 1.15 Å", "Cl": "1 Os at 2.41 Å"}, "lowest_mixture_of_other_formulas": [{"formula": "C", "share_of_atoms": 0.424}, {"formula": "NH4Cl", "space_group": "P-43m", "share_of_atoms": 0.364, "formation_energy_eV_per_atom": -0.706, "structure_is_from": "the Materials Project"}, {"formula": "H2O", "space_group": "R-3", "share_of_atoms": 0.182, "formation_energy_eV_per_atom": -1.067, "structure_is_from": "the Materials Project"}, {"formula": "Os", "share_of_atoms": 0.03}], "energy_above_that_mixture_meV_per_atom": 202}, "structure": {"cell": {"a": 6.334, "b": 17.834, "c": 13.154, "beta": 100.94}, "sites": [["N", "8f", 0.2044, 0.0155, 0.2967], ["H", "8f", 0.0177, 0.4267, 0.6403], ["H", "8f", 0.0307, 0.2674, 0.102], ["H", "8f", 0.0463, 0.314, 0.987], ["H", "8f", 0.1225, 0.1696, 0.8161], ["H", "8f", 0.1812, 0.4625, 0.435], ["H", "8f", 0.1898, 0.3235, 0.4606], ["Os", "4e", 0, 0.1095, 0.25], ["C", "8f", 0.0177, 0.4559, 0.3928], ["C", "8f", 0.0151, 0.319, 0.4409], ["C", "8f", 0.0846, 0.3864, 0.1157], ["C", "8f", 0.0933, 0.4813, 0.65], ["C", "8f", 0.1084, 0.0525, 0.7812], ["C", "8f", 0.206, 0.1834, 0.2889], ["C", "8f", 0.2085, 0.1169, 0.8251], ["O", "8f", 0.1638, 0.2713, 0.6875], ["Cl", "8f", 0.081, 0.0994, 0.0785]], "relaxed_in": "r²SCAN+rVV10", "before_relaxation": {"source": "a measured one from the Crystallography Open Database", "space_group": "C2/c", "cell": {"a": 6.343, "b": 18.148, "c": 13.411, "beta": 101.77}, "sites": [["N", "8f", 0.2048, 0.0141, 0.2969], ["H", "8f", 0.0211, 0.4368, 0.6401], ["H", "8f", 0.0221, 0.2765, 0.1034], ["H", "8f", 0.0259, 0.3152, 0.9966], ["H", "8f", 0.1366, 0.1618, 0.8147], ["H", "8f", 0.164, 0.4598, 0.4286], ["H", "8f", 0.1781, 0.3253, 0.4515], ["Os", "4e", 0, 0.1061, 0.25], ["C", "8f", 0.0189, 0.4554, 0.393], ["C", "8f", 0.0211, 0.3203, 0.4385], ["C", "8f", 0.0807, 0.387, 0.1162], ["C", "8f", 0.0916, 0.4832, 0.6493], ["C", "8f", 0.1096, 0.0533, 0.7815], ["C", "8f", 0.2071, 0.1799, 0.288], ["C", "8f", 0.21, 0.1159, 0.8248], ["O", "8f", 0.1656, 0.2752, 0.69], ["Cl", "8f", 0.0798, 0.0981, 0.0826]]}}, "measured": ["Measured at 120 K: a = 6.343 Å, b = 18.148 Å, c = 13.411 Å and β = 101.77° (Jakonen et al., Dalton transactions, 2007; COD 7005730). The relaxed volume is 3.5% smaller. In the measured cell, the relaxed fractional coordinates put every atom but H within 0.08 Å of its measured place, and every H within 0.21 Å. A measured place of H is often rough, above all where it was found with X-rays, which hardly see H and put it too near the atom that it is bonded to."], "notes_on_the_results": {"notes": ["DFT reaches this structure both by itself and after a learned potential has taken the relaxation's first steps. No distortion of lower symmetry was looked for, except any that an order of spins or orbitals brings, so the crystal may be unstable against one.", "The strongest bonds, judged by their lengths, form separate OsC₁₄O₂N₂H₁₂Cl₂ groups, and the shortest contact between those is H–O at 2.53 Å. Between atoms other than H it is O–O at 2.88 Å.", "No moments survive from a start with parallel spins.", "The band gap is direct, at the zone-boundary point k = (0.5, 0.5, 0). Here k is in the reciprocal axes of the conventional cell."]}, "run_times": {"relaxation_and_ground_state": ["The learned potential PET-MAD, first guess at the structure, which DFT may not use (66 atoms): 24 s on 4 vCPUs (Intel Xeon).", "r²SCAN+rVV10 single point, 3 runs (66 atoms): from 9 s (12 k-points) to 21 s (16 k-points, spin-polarised) on 16 vCPUs, summing to 49 s.", "r²SCAN+rVV10 relaxation, 5 runs (66 atoms): from 15 s (16 k-points, 2 steps) to 46 s (16 k-points, 12 steps) on 16 vCPUs (AMD EPYC), summing to 2.2 min.", "r²SCAN+rVV10 single point with band energies, 2 runs (66 atoms, 16 k-points): 24 s (bands at 45 k-points) and 26 s (bands at 53 k-points) on 16 vCPUs.", "r²SCAN+rVV10+SOC single point with band energies, 2 runs (66 atoms, 12 k-points): 25 s (bands at 12 k-points) and 57 s (with a search for the band edges over many further k-points) on 16 vCPUs.", "Together these used 85 vCPU-minutes."]}}